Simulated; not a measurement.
{"formula": "Zr3CSb", "space_group": "Cmcm", "property": "Bader charges", "method": {"name": "r²SCAN, with Bader's analysis of the density", "program": "our DFT code", "known_error": "In our tests on over 100 crystals, our DFT code's and VASP's mean charges of an element differed by 0.01 e in the median, and by about 0.3 e at most, in perchlorates, where our DFT code's match a calculation with all the electrons."}, "notes": ["A Bader charge is not an oxidation state: in a salt it's usually smaller, and in an alloy it also counts how the atoms share the space.", "Our own script averages the atoms' charges, and gives any maximum of the density on a bond between two like atoms of a non-metal or metalloid to those atoms.", "Electrons between the atoms, as in an electride, count as an atom's unless the density has a maximum there.", "The values leave out spin–orbit coupling."], "structure": {"cell": {"a": 3.588, "b": 11.62, "c": 9.018}, "sites": [["Zr", "4c", 0, 0.0484, 0.25], ["Zr", "8f", 0, 0.3752, 0.0477], ["C", "4a", 0, 0, 0], ["Sb", "4c", 0, 0.7477, 0.25]], "relaxed_in": "r²SCAN", "starting_structure": "a calculated one, made by putting other elements into a structure from the Materials Project or the Crystallography Open Database and relaxing it with the learned potential PET-OMat"}, "values": {"mean_charges_e": {"Zr": 1.33, "C": -2.24, "Sb": -1.75}, "mean_basin_volumes_Å3": {"Zr": 16.0, "C": 15.5, "Sb": 30.6}}, "ground_state": {"method": "r²SCAN", "program": "our DFT code", "energy_above_hull_meV_per_atom": 0, "magnetic_order": "none"}, "run_times": {"this_property": ["Our DFT code, r²SCAN single point with Bader charges (10 atoms, 576 k-points): 54 s on 4 vCPUs (AMD EPYC)."]}}